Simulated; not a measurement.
{"material": "amorphous Zr₃₅Al₂₇Ti₂₁Si₁₇ oxide", "nominal_atomic_percent": {"Al": 9.42, "O": 65.1, "Si": 5.93, "Ti": 7.33, "Zr": 12.22}, "how_its_cells_were_made": "The learned potential PET-MAD-S 1.6 cooled 6 melts of about 101 atoms (starting temperature 3400 to 4100 K) at 75 to 90 K/ps, with its pressure corrected to DFT's, to 45% of their starting temperature, and then to 300 K in a few ps. VASP, in r²SCAN+rVV10 without spin, then relaxed each glass's atoms and volume at 0 K. Springs kept the hot anions from pairing. So fast a quench leaves more disorder than a real glass has, and the composition may really crystallise or unmix.", "cell": "Number 6 of 6. One cell's values scatter about the glass's.", "atoms_in_the_cell": {"Al": 10, "O": 67, "Si": 6, "Ti": 7, "Zr": 13}, "structure": {"method": "A learned potential's quench, last relaxed in r²SCAN+rVV10 by our DFT code.", "cubic_cell_side_angstrom": 10.881, "positions_angstrom": {"Al": [[5.42, 2.8, 8.92], [5.43, 5.05, 10.44], [0.4, 6.35, 3.88], [1.12, 7.56, 6.75], [10.83, 1.05, 3.83], [0.68, 3.76, 2.13], [6.94, 1.72, 6.46], [6.06, 2.8, 1.09], [0.25, 5.91, 10.8], [8.68, 7.18, 10.28]], "O": [[9.23, 1.75, 3.88], [10.2, 2.71, 1.63], [2.24, 4.66, 6.22], [2.7, 9.53, 3.78], [7.61, 2.41, 1.81], [7.32, 6.92, 5.4], [4.01, 5.88, 1.73], [0.07, 0.04, 5.27], [6.48, 7.77, 2.68], [8.85, 4.9, 7.07], [6.07, 1.9, 10.5], [10.15, 10.81, 8.14], [9.16, 0.38, 0.92], [3.55, 3.49, 4.12], [0.04, 7.86, 2.88], [5.26, 9.33, 4.62], [1.19, 4.84, 3.46], [10.84, 3.56, 5.56], [8.81, 2.78, 10.45], [4.45, 6.02, 7.14], [4.59, 6.45, 4.41], [0.22, 4.58, 9.62], [8.26, 8.99, 6.79], [7.2, 3.04, 5.33], [2.08, 1.95, 5.84], [1.49, 7.26, 5.02], [2.02, 5.77, 0.12], [5.78, 8.4, 7.46], [4.22, 3.73, 10.24], [3.25, 0.38, 0.55], [6.45, 4.51, 0.87], [4.24, 3.35, 7.53], [2.06, 3.16, 1.16], [2.49, 5.16, 8.55], [8.0, 7.52, 8.71], [2.32, 8.12, 7.87], [6.33, 4.48, 9.07], [2.78, 8.2, 0.54], [6.53, 1.0, 3.64], [3.95, 0.8, 3.86], [1.74, 2.71, 8.35], [4.28, 9.39, 9.53], [8.25, 9.78, 2.73], [10.58, 5.11, 1.37], [0.05, 6.38, 7.46], [9.86, 6.07, 4.89], [10.36, 7.46, 10.7], [4.66, 1.14, 8.72], [0.54, 9.85, 0.08], [5.24, 1.53, 5.95], [8.6, 4.62, 3.17], [10.61, 8.6, 6.15], [0.15, 10.5, 2.78], [0.29, 1.59, 10.38], [5.86, 4.11, 3.54], [8.55, 5.44, 10.37], [10.07, 2.72, 8.01], [4.5, 6.57, 10.21], [3.4, 10.36, 6.16], [8.16, 8.29, 0.7], [7.04, 2.39, 8.06], [1.97, 0.21, 8.56], [4.72, 2.39, 2.09], [7.1, 10.06, 9.05], [6.16, 10.01, 1.1], [8.24, 0.6, 6.2], [1.2, 2.19, 3.32]], "Si": [[3.3, 6.7, 0.53], [3.91, 10.21, 4.64], [3.49, 4.77, 7.31], [7.21, 8.82, 8.04], [9.8, 1.75, 0.37], [7.14, 8.97, 1.82]], "Ti": [[8.06, 0.89, 2.77], [5.96, 7.63, 4.44], [5.39, 2.33, 4.22], [4.38, 5.01, 3.36], [1.78, 3.38, 4.88], [9.57, 10.38, 6.52], [0.36, 1.33, 8.59]], "Zr": [[4.17, 7.64, 8.32], [9.04, 6.97, 6.47], [0.85, 9.17, 4.29], [8.6, 4.26, 1.27], [5.62, 10.81, 10.16], [10.14, 9.23, 1.35], [8.28, 3.85, 8.77], [2.37, 9.89, 10.25], [3.0, 1.53, 2.15], [2.21, 3.75, 10.07], [8.9, 3.99, 4.96], [3.35, 1.18, 7.21], [0.45, 4.38, 7.54]]}}, "density": {"method": "The volume that VASP's r²SCAN+rVV10 gave after the learned potential's quench.", "known_error": "It was 4% from the measured density (root mean square) in 45 oxide glasses and dense films.", "g_per_cm3": 3.91}, "thermal_conductivity": {"method": "Calculated by the harmonic theory of Allen and Feldman, in r²SCAN+rVV10 without spin, by our plane-wave PAW DFT code. That relaxed the cell's atoms again at its volume, to 0.003 eV/Å, and found its force constants by perturbation theory, at 500 eV and Γ. They were interpolated to 4×4×4 wavevectors, with the long-ranged forces of the Born charges. A mode's diffusivity sums its couplings to the others by the heat flux, and we gave that sum's delta function a Gaussian's standard deviation of 1.3 meV, which is four spacings of the lower half of the modes. The modes have Bose–Einstein statistics, and the structure is frozen at every temperature. Anharmonicity, the long free paths of sound waves, any electrons' heat and a film's interfaces are left out.", "known_error": "It usually reads low, and it failed its check on films. For about 55 bulk oxide glasses at room temperature, it gave a median 0.8 of the measured value, and 0.65 to 1.1 for eight in ten. About a quarter of those were measured as diffusivities, which we multiplied by our own heat capacities. For 19 oxide and nitride films the median was 0.8 too, but that range was 0.5 to 1.6, and it predicted the changes between one laboratory's films no better than assuming none. In–Zn and In–Ga–Zn oxides read 0.45 to 0.75, and no oxide of Hf or Zr could be checked. Other temperatures are nearly unchecked, and the cold values can be much lower still, as Si₃N₄'s was at 100 K.", "at_300_k_w_per_m_k": 0.919, "along_x_y_and_z_at_300_k_w_per_m_k": [0.929, 0.9, 0.927], "by_temperature_w_per_m_k": {"100 K": 0.431, "150 K": 0.614, "200 K": 0.748, "250 K": 0.846, "300 K": 0.919, "400 K": 1.01, "500 K": 1.07, "600 K": 1.11}}, "dielectric_response": {"method": "Perturbation theory in r²SCAN+rVV10 by our DFT code, on a shifted 2×2×2 mesh, with the ions' part from the harmonic modes at Γ. One soft mode can dominate that part in a cell.", "known_error": "These weren't themselves checked against measurements. In 356 oxide cells both constants were a median 2% above those of a method in VASP, whose static constant erred by about 25% against measured oxides. That one was 1.6 to 1.8 times too high for five of nine films with much La or Zr, and only 0.4 to 0.6 of the four highest measured constants, those of Nb₂O₅, SrTa₂O₆, LaLuO₃ and a bismuth borate.", "electronic_dielectric_constant": 3.73, "static_dielectric_constant": 13.5, "mean_born_charges_e": {"Al": 2.92, "O": -2.2, "Si": 3.61, "Ti": 4.59, "Zr": 4.95}}, "run_times": ["r²SCAN+rVV10 relaxation, perturbation theory with a field and Allen–Feldman sums in our DFT code (103 atoms): 504 s on 16 vCPUs (AMD EPYC)."]}